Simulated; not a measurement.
{"formula": "Ba2Ag3AuGa4", "space_group": "P-4m2", "property": "plasma frequency and Fermi velocity", "method": {"name": "r²SCAN", "program": "The DFT code and BoltzTraP2 26.3.1", "known_error": "In our tests on 28 metals, its plasma frequencies missed the measured ones by 13% in the median and were mostly too high, most of all in the magnets Fe and FeSn, at 1.7 and 2.6 times the measured."}, "notes": ["BoltzTraP2 interpolated the bands from 594 irreducible k-points. The sums over the Fermi surface are at 300 K, without spin–orbit coupling. The plasma frequency is Drude's, unscreened. All electrons are taken to have one mean free path λ, which isn't calculated. Correlations that make electrons heavier are left out."], "structure": {"cell": {"a": 4.659, "c": 10.762}, "sites": [["Ba", "2g", 0, 0.5, 0.2516], ["Ag", "1a", 0, 0, 0], ["Ag", "2g", 0, 0.5, 0.6282], ["Au", "1b", 0.5, 0.5, 0], ["Ga", "1c", 0.5, 0.5, 0.5], ["Ga", "1d", 0, 0, 0.5], ["Ga", "2g", 0, 0.5, 0.8829]], "relaxed_in": "r²SCAN", "starting_structure": "a calculated one from the Alexandria database"}, "values": {"plasma_frequency_eV": 4.28, "rms_fermi_velocity_1e5_m_per_s": 5.35, "resistivity_times_mean_free_path_1e-16_ohm_m2": 15.6, "lowest_plasma_frequency_eV": 2.82, "highest_plasma_frequency_eV": 4.85, "resistivity_times_mean_free_path_along_best_axis_1e-16_ohm_m2": 11.9, "resistivity_times_mean_free_path_along_worst_axis_1e-16_ohm_m2": 40.0}, "ground_state": {"method": "r²SCAN", "program": "dft", "energy_above_hull_meV_per_atom": 67, "magnetic_order": "none"}, "notes_on_the_results": {"notes": ["The plasma frequency is 4.85 eV in the ab plane and 2.82 along c, with a root mean square of 4.28. On their own k-mesh, these sums have 0.57 states per eV and atom at the Fermi level.", "The resistivity times λ is 11.9 × 10⁻¹⁶ Ω m² in the ab plane and 40.0 along c, with a harmonic mean of 15.6."]}, "run_times": {"this_property": ["r²SCAN single point with band energies (10 atoms, 196 k-points, bands at 40 k-points): 35 s on 4 vCPUs (AMD EPYC).", "r²SCAN single point with band energies, 6 runs (10 atoms, 196 k-points): from 14 s (bands at 98 k-points) to 48 s (bands at 320 k-points) on 16 vCPUs (AMD EPYC), summing to 3.2 min.", "BoltzTraP2, band interpolation and Boltzmann transport, 4 runs (10 atoms, 7 bands): from 4 s (40 irreducible k-points) to 7 s (594 irreducible k-points) on 4 vCPUs (AMD EPYC), summing to 20 s.", "Together these used 55 vCPU-minutes."]}}